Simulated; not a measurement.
{"formula": "C14H16O4Se", "space_group": "C2/c", "property": "effective masses", "method": {"name": "r²SCAN+rVV10 without spin–orbit coupling or phonons, as the bare bands' conductivity masses, averaged over each edge's carriers at 300 K", "program": "The DFT code and BoltzTraP2 26.3.1"}, "notes": ["A carrier's mass is the harmonic mean over directions.", "The distance to the next band is the least at one k-point, among the states within 0.1 eV of the edge.", "Values are capped at 50 mₑ. A heavier mass is only rough, and the interpolation's noise can make it far too light.", "Coordinates of k are in the reciprocal axes of the conventional cell.", "The remaining notes are on the crystal's structure and ground state.", "In a crystal of molecules, the gap in r²SCAN+rVV10 was typically 35 to 45% narrower than by G₀W₀ in our tests."], "structure": {"cell": {"a": 14.76, "b": 8.5, "c": 10.358, "beta": 112.37}, "sites": [["C", "8f", 0.047, 0.1788, 0.0241], ["C", "8f", 0.0469, 0.255, 0.5612], ["C", "8f", 0.0807, 0.2325, 0.6992], ["C", "8f", 0.1005, 0.3516, 0.4925], ["C", "8f", 0.1676, 0.3101, 0.8041], ["C", "8f", 0.1996, 0.4467, 0.7348], ["C", "8f", 0.2032, 0.3923, 0.5963], ["H", "8f", 0.0576, 0.4581, 0.4489], ["H", "8f", 0.1016, 0.2861, 0.4019], ["H", "8f", 0.1501, 0.3509, 0.892], ["H", "8f", 0.1478, 0.4556, 0.2169], ["H", "8f", 0.2276, 0.2255, 0.8479], ["H", "8f", 0.2372, 0.4806, 0.5525], ["H", "8f", 0.2286, 0.013, 0.1942], ["H", "8f", 0.2498, 0.2878, 0.616], ["O", "8f", 0.0865, 0.0957, 0.9509], ["O", "8f", 0.0853, 0.1917, 0.1509], ["Se", "4e", 0, 0.917, 0.25]], "relaxed_in": "r²SCAN+rVV10", "starting_structure": "a measured one from the Crystallography Open Database"}, "values": {"electron_mass_mₑ": 5.4, "electron_masses_by_direction_mₑ": {"at 2° from c": 3.0, "along b": 5.3, "at 2° from the normal to the bc plane": 27}, "electron_density_of_states_mass_mₑ": 6.6, "effective_density_of_conduction_states_at_300_K_per_cm3": 4.2e+20, "conduction_bottom_at": "near k = (0.67, 0, 0.1)", "distance_to_the_next_conduction_band_eV": 0.01, "hole_mass_mₑ": 11, "hole_masses_by_direction_mₑ": {"along c": 5.2, "along b": 14, "normal to the bc plane": "over 50"}, "hole_density_of_states_mass_mₑ": 12, "effective_density_of_valence_states_at_300_K_per_cm3": 1e+21, "valence_top_at": "zone-boundary point k = (0.5, 0.5, 0)", "distance_to_the_next_valence_band_eV": 0.0}, "ground_state": {"method": "r²SCAN+rVV10", "program": "dft", "energy_above_hull_meV_per_atom": 190, "magnetic_order": "none"}, "notes_on_the_results": {"notes": ["Holes, whose edge lies at the zone-boundary point k = (0.5, 0.5, 0): 5.15 mₑ along c, 13.5 along b and 69 normal to the bc plane, with a harmonic mean of 10.6. Their density-of-states mass, with all bands and valleys, is 12.0 mₑ. At the edge's own wavevector, the next band lies 0.19 eV lower. Among the states within 0.1 eV of the edge, that vertical distance falls to zero."], "on_the_method": {"known_error": "We have no test on crystals of molecules or on bands as narrow as its electrons' and holes', whose masses depend strongly on the functional, and whose real carriers often hop as small polarons."}}, "run_times": {"this_property": ["r²SCAN+rVV10 single point with band energies, 7 runs (70 atoms, 18 k-points): from 14 s (bands at 1 k-point) to 1.7 min (bands at 320 k-points) on 16 vCPUs (Intel Xeon), summing to 6.4 min.", "BoltzTraP2, band interpolation and Boltzmann transport (70 atoms, 11 bands, 494 irreducible k-points): 15 s on 4 vCPUs (Intel Xeon).", "Together these used 1.7 vCPU-hours."]}}